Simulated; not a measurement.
{"formula": "InTeS2", "space_group": "R-3m", "property": "electric field gradients and quadrupole couplings", "method": {"name": "r²SCAN+rVV10", "program": "dft", "known_error": "In our tests on 74 crystals, 83 quadrupole couplings of various elements lay typically 10% from the measured ones, and within 25% four times in five, though small ones can be far off."}, "notes": ["The gradients are for atoms at rest. Vzz is the tensor's principal value of largest size. A coupling is the size of eQVzz/h, for the isotope's tabulated quadrupole moment Q (Stone, IAEA, INDC(NDS)-0833, 2021).", "Spin–orbit coupling is left out, which can move the gradients at and beside In and Te. In our tests it moved some heavy elements' by next to nothing, and Bi's in Bi₂Se₃ by over half."], "caution": "Some of these results are doubtful; see the notes after them.", "structure": {"cell": {"a": 3.785, "c": 24.329}, "sites": [["In", "3a", 0, 0, 0], ["Te", "3b", 0, 0, 0.5], ["S", "6c", 0, 0, 0.3922]], "relaxed_in": "r²SCAN+rVV10", "starting_structure": "a calculated one from the Alexandria database"}, "values": {"sites": {"In": {"Vzz_1e21_V_per_m2": 0.82, "asymmetry": 0.0, "Vzz_axis": "along c", "isotope": "115In", "quadrupole_coupling_size_MHz": 15.3, "highest_NQR_line_MHz": 2.54}, "Te": {"Vzz_1e21_V_per_m2": 84.7, "asymmetry": 0.0}, "S": {"Vzz_1e21_V_per_m2": 4.86, "asymmetry": 0.0, "isotope": "33S", "quadrupole_coupling_size_MHz": 8.16, "highest_NQR_line_MHz": 4.08}}}, "ground_state": {"method": "r²SCAN+rVV10", "program": "dft", "energy_above_hull_meV_per_atom": 86, "magnetic_order": "none"}, "notes_on_the_results": {"notes": ["By Löwdin's projections, In's p orbital along the axis of Vzz holds 0.53 electrons, and the two across it 0.52 each on average. These counts move charge from anions to cations, so they compare only between sites with like neighbours, and to about 0.03 electron. In our tests an imbalance of under 0.2 electron followed the gradient poorly.", "At Te and S, a coarser mesh of k-points may change the gradient by up to a quarter, or by 0.04 × 10²¹ V/m² where it is small."]}, "run_times": {"this_property": ["r²SCAN+rVV10 single point with electric field gradients, 2 runs (4 atoms): 9 s (4,624 k-points) and 16 s (10,800 k-points) on 16 vCPUs (AMD EPYC).", "r²SCAN+rVV10 single point (4 atoms, 2,700 k-points): 23 s on 4 vCPUs (AMD EPYC).", "Together these used 8.2 vCPU-minutes."]}}